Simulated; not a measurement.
{"formula": "Sr2CoFeO6", "space_group": "I4/mmm", "property": "magnetocrystalline anisotropy and orbital moments", "method": {"name": "r²SCAN with spin–orbit coupling, by second variation with a local stand-in for r²SCAN's exchange–correlation kernel in the spins' response", "program": "dft", "known_error": "On 20 ferromagnetic metals in our tests, given their measured structures and orders, it had the measured easy direction for 15 and the anisotropy constant within a factor of two for 10, but another order can reverse its sign."}, "notes": ["The finest k-mesh has 2,744 points, with 73 empty bands and a smearing of 0.1 eV.", "An element's sites are numbered as they come in the structure.", "The remaining notes are on the crystal's structure and ground state.", "r²SCAN+U can choose the wrong magnetic order, or give one to a crystal that really has none."], "caution": "The crystal's structure or ground state is in some doubt; see the notes after the results.", "structure": {"cell": {"a": 5.492, "c": 7.56}, "sites": [["Sr", "4d", 0, 0.5, 0.25], ["Co", "2a", 0, 0, 0], ["Fe", "2b", 0, 0, 0.5], ["O", "4e", 0, 0, 0.2367], ["O", "8h", 0.2592, 0.2592, 0]], "relaxed_in": "r²SCAN+U (U = 2.3 eV on Co and 2.5 eV on Fe)", "starting_structure": "a calculated one from the Alexandria database"}, "values": {"anisotropy_constant_MJ_per_m3": null}, "ground_state": {"method": "r²SCAN+U", "program": "dft", "energy_above_hull_meV_per_atom": 32, "magnetic_order": "ferromagnetic"}, "notes_on_the_results": {"notes": ["None of the figures below is given as a value, since it is an oxide or a halide that comes out as a metal, which is often false and then spoils the anisotropy.", "Spin–orbit coupling is added to the collinear state by second variation. In r²SCAN the spin moments within atomic spheres are Co 2.37, Fe 2.95, O1 0.26, O2 0.14 μB. This calculation leaves out the U, so its moments and gap differ from the ground state's. The net spin moment gives μ₀M = 0.72 T. The magnetic atoms are taken to be those of Co and Fe.", "The easy axis comes out as c. Spins at right angles to it, along a, cost 0.59 meV per magnetic atom more, so K = 1.67 MJ/m³, to within about 0.01 from the k-points and their smearing.", "Orbital moments within atomic spheres, in second variation, with the spins along c and then along a, and positive where parallel to the atom's spin: Co 0.073 and 0.053; Fe 0.006 and 0.009; O1 −0.002 and 0.004 μB.", "The remaining notes are on the crystal's structure and ground state.", "The Co and Fe ions lie on a symmetry axis and, by a rough count from the net moment, may have their d level partly filled, and no run started from a Jahn–Teller distortion that alternates from ion to ion. So r²SCAN+U could have missed a gap that needs such a distortion, or an order of the orbitals or charges.", "The crystal comes out as a metal with its U, which suits insulators: a U favours moments, and an order of charges or orbitals that would open a gap can be missed."]}, "run_times": {"this_property": ["r²SCAN single point with force-theorem magnetic anisotropy (10 atoms, 7×7×7 k-mesh, spin-polarised): 45 s on 4 vCPUs (AMD EPYC).", "r²SCAN single point with force-theorem magnetic anisotropy (10 atoms, 7×7×7 k-mesh, 14×14×14 k-mesh for the non-self-consistent bands, spin-polarised): 41 s on 16 vCPUs (AMD EPYC).", "pymatgen, Ewald sums of magnetic dipoles: 1 s on 4 vCPUs (AMD EPYC).", "Together these used 14 vCPU-minutes."]}}